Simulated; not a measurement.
{"formula": "CsNaTiO3", "space_group": "Cmcm", "property": "point defect", "of": {"defect": "Cs vacancy"}, "method": {"name": "r²SCAN supercell at one k-point, searched from several starting structures in PBEsol, corrected for its size, and set against HSE06's band edges", "program": "VASP 6.6.1, with our DFT code for the band edges and the permittivity, and pydefect 0.10.1 for the correction", "known_error": "This sort of defect wasn't checked systematically, but donors' levels deeper than 0.1 eV were 0.4 eV from measured ones on average, and anion vacancies' 0.6 eV, and localised holes were up to 0.8 eV too deep; formation energies were 0.5 eV off for Schottky and Frenkel pairs, nearly all in halides, and a like calculation of neutral oxygen vacancies was 0.8 eV off."}, "notes": ["Charges from +1 to −1 were calculated, in a supercell of 72 atoms whose images lie 11.2 Å apart. There, at one mean-value k-point, away from Γ, VASP relaxed five defect structures with PBEsol, and then, with r²SCAN, the best at each charge that the defect held. A relaxation stops, often at its first step in the second functional, once it is predicted to gain under 4 meV more in the first or 8 meV in the second, and that gain is counted. One that runs out of steps may have up to 50 meV left. The size correction (after Kumagai and Oba) uses a static permittivity of 7.4 to 16.1 by axis.", "In such a compound of Ti, HSE06's gap may be too wide as well as too narrow, and the levels' depths err with it. The edges' error also passes into the formation energies of charged states, and of those with a shallow or localised carrier.", "The remaining notes are on the crystal's structure and ground state.", "In a wide-gap oxide of Ti, V, Nb, Ta, Mo or W, the gap in r²SCAN is typically 0 to 15% below the measured edge of absorption, by our tests."], "caution": "Some of these results are doubtful; see the notes after them.", "structure": {"cell": {"a": 6.007, "b": 11.207, "c": 5.627}, "sites": [["Cs", "4c", 0, 0.2317, 0.25], ["Na", "4c", 0, 0.9265, 0.25], ["Ti", "4c", 0, 0.5484, 0.25], ["O", "4c", 0, 0.7045, 0.25], ["O", "8e", 0.2885, 0, 0]], "relaxed_in": "r²SCAN", "starting_structure": "a calculated one from the Materials Project"}, "values": {"host_band_gap_eV": 5.16, "stable_charges": [0, -1], "further_charges_may_be_stable": true, "transition_levels": [{"charges": "0/-1", "above_valence_band_eV": 0.86, "below_conduction_band_eV": 4.3, "kind": "hole localised at the defect"}], "formation_energy_with_fermi_level_at_valence_band_top_eV": {"0": 2.08, "-1": 2.94}, "formation_energy_with_fermi_level_in_mid_gap_eV": 0.36, "growth_for_these_energies": {"favours_the_defect": "most", "chemical_potentials_from_elements_at_0_K_eV": {"Cs": -2.13}, "in_equilibrium_with": ["O₂ gas at 1000 K and 1 bar", "solid Cs₂Ti₂O₅ (structure by analogy)", "solid Na₈Ti₅O₁₄ from the Materials Project"]}, "opposite_growth": {"chemical_potentials_from_elements_at_0_K_eV": {"Cs": 0.0}, "in_equilibrium_with": ["elemental Cs"], "adds_to_formation_energy_eV": 2.13}, "unpaired_electrons": {"0": 1, "-1": 0}, "capture_of_a_carrier": {"charge_before": 0, "captures": "electron", "zero_phonon_line_eV": 4.3, "relaxation_energy_eV": 0.96, "mean_phonon_energy_meV": 58, "huang_rhys_factor": 16.5, "classical_barrier_to_nonradiative_capture_eV": 2.89, "emission_peak_if_radiative_eV": 3.34, "emission_width_at_300_K_eV": 0.62}}, "ground_state": {"method": "r²SCAN", "program": "our DFT code", "energy_above_hull_meV_per_atom": 0, "magnetic_order": "none"}, "notes_on_the_results": {"notes": ["Aligned by the mean electrostatic potential, HSE06's valence-band top lies 0.71 eV below r²SCAN's, and its conduction-band bottom 0.53 eV above r²SCAN's, whose gap is 3.92 eV with the supercell's settings. Unless it is said below, a deep level stays put while those edges move, so its depth changes by that edge's shift.", "At the level (0/−1) the hole is localised on a single O (one with 3 Cs, 2 Na and 2 Ti neighbours). Its energy is taken from the orbital that it empties, in the distorted cell with that orbital filled, since r²SCAN would spread it out, and moves with the valence-band top from r²SCAN to HSE06. It isn't known whether the defect can turn positive, since no starting structure put a second hole into the first one's distortion.", "At a charge of −1, its 8 nearest O (at first 2.90 to 3.42 Å away) move about 0.05 Å outwards, and its 3 nearest Na (at first 3.33 to 3.42 Å away) move about 0.2 Å inwards. At a charge of 0 the defect has the localised hole. 70% of its orbital is on one O, with 16% in all on two more O nearby. The first O's 2 bonds to Ti, of 1.97 Å, lengthen by 0.13 Å, its 2 bonds to Na, of 2.36 Å, lengthen by 0.04 Å, and its 3 bonds to Cs, of 3.37 to 3.54 Å, change by between −0.03 and +0.14 Å.", "At a charge of 0 the defect can capture an electron from the conduction-band bottom, which frees 4.30 eV. The atoms then move, by 2.3 amu^½ Å in mass-weighted distance, and give 0.96 eV to phonons, so the emission peaks at 3.34 eV. Of that relaxation, 0.36 eV is the correction for the cell's size, mostly for the ions' polarisation beyond it. The motion and its forces are only those within the cell. By the forces that set off that motion, the phonons' mean energy is 58 meV, and so the Huang–Rhys factor is 17. That makes the band 0.56 eV wide at half its height in the cold, and 0.62 eV at 300 K. The two states' parabolas cross 2.9 eV up, which is the classical barrier to capture without light. Any error in HSE06's gap passes into these energies. Stiff modes rule the phonons' mean energy, so the Huang–Rhys factor is a lower bound. The electron is taken from its band's edge, though by this method it first traps itself in this crystal, by 0.57 eV, which would lower the zero-phonon line by as much. In our tests in GaN, this method's emission peaks were 0.15 to 0.9 eV too low.", "By this method a hole also traps itself in the perfect crystal, by 0.64 eV, so no more than the rest of its depth binds it to the defect.", "O₂ is taken as no richer than at 1000 K and 1 bar, and all else is at 0 K. With the Fermi level less than 2.22 eV below the conduction-band bottom its energy is below zero, so it would form until it had pushed the Fermi level back."]}, "run_times": {"this_property": ["Our DFT code, r²SCAN single point (12 atoms, 48 k-points): 11 s on 4 vCPUs (Intel Xeon).", "Our DFT code, HSE06 single point with band energies, 2 runs (12 atoms, 36 k-points, bands at 1 k-point): 20 s each on 16 vCPUs (AMD EPYC).", "Our DFT code, r²SCAN single point with band energies (12 atoms, 90 k-points, bands at 4 k-points): 15 s on 4 vCPUs (Intel Xeon).", "Our DFT code, r²SCAN DFPT Γ-point phonons, permittivity and Born charges with their ground state (12 atoms, 48 k-points, further k-points of its own for the field's response): 19 s on 16 vCPUs (AMD EPYC).", "pydefect, finite-size charge corrections, 13 runs: 2 to 3 s each on 4 vCPUs (AMD EPYC), summing to 32 s.", "Its runs, timed or not, include those on the perfect crystal, and any on an element, but not those behind its hull of competing phases."]}}